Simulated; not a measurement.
{"formula": "Ca2Au6Al3", "space_group": "R-3c", "property": "optical response and colour of a metal", "method": {"name": "r²SCAN", "program": "dft", "known_error": "In our tests on 21 metals, its reflectance near 633 nm missed the measured one by 4 percentage points in the median, but by 19 to 28 in copper, TiN and AuAl₂, and in an earlier test by 38 in VN."}, "notes": ["The spectrum is that of independent particles, without local fields or spin–orbit coupling. The free electrons' damping isn't calculated, but taken as 0.1 eV. The transitions between bands are smeared by 0.1 eV, and their lifetimes, which would smooth peaks and dips, are left out.", "A reflectance is a flat surface's at normal incidence, and the colour is that of its mirror reflection in daylight. They and ε are means over polarisations. The film is free-standing and has that mean ε, and the sunlight is AM1.5G. The sphere is far smaller than the wavelength, and a value for a range is a mean over photon energy.", "r²SCAN puts the filled d bands of Au too high, so any transitions from them begin too low, in a true metal by some tenths of an eV.", "The lowest plasmon is taken as the first energy at which ε₁ rises through zero with an ε₂ under 2, or under 5 if that zero is sharp. The strongest peak of energy loss can lie far higher. Over 8 eV ε₁ often grazes zero, so the plasmon can be many eV wide, and another zero could have counted. Its energy hasn't been tested against measurement."], "structure": {"cell": {"a": 8.273, "c": 21.89}, "sites": [["Ca", "12c", 0, 0, 0.0884], ["Au", "36f", 0.0191, 0.3726, 0.3497], ["Al", "18e", 0.2002, 0, 0.25]], "relaxed_in": "r²SCAN", "starting_structure": "a calculated one from the Open Quantum Materials Database"}, "values": {"unscreened_plasma_energy_of_free_electrons_eV": 3.58, "polarisation_of_plasmon_and_onset": "none, as they are those of the mean ε", "lowest_plasmon_eV": 10.79, "interband_onset_eV": null, "reflectance_percent": {"450 nm": 53, "550 nm": 60, "633 nm": 64, "650 nm": 65}, "permittivity_at_633_nm": {"ε1": -9.0, "ε2": 16}, "interband_ε2": {"0.5 eV": 94, "0.75 eV": 53, "1 eV": 41, "1.25 eV": 37, "1.5 eV": 25, "2 eV": 15, "3 eV": 9.3, "5 eV": 6.0}, "plasmonic_quality_−ε1/ε2_at_633_nm": 0.57, "colour_CIELAB": {"L*": 82, "a*": 1, "b*": 7, "C*": 7}, "sunlight_absorbed_by_an_opaque_piece_percent": 35, "daylight_through_a_10_nm_film_percent": 30, "width_of_hyperbolic_range_eV": 0.0, "absorption_of_a_small_sphere_in_water_um2_per_um3": {"400 to 700 nm": 22, "700 to 1350 nm": 4.4}, "mean_interband_ε2_from_800_to_2500_nm": 46}, "ground_state": {"method": "r²SCAN", "program": "dft", "energy_above_hull_meV_per_atom": 0, "magnetic_order": "none"}, "notes_on_the_results": {"notes": ["The mean ε₁ first rises through zero at 8.20 eV, but with an ε₂ of 2.5 that is too damped to count as a plasmon. With such a loss a zero counts only if its width is under a fifth of its energy, and this one's width is more than that energy. The lowest zero that is sharp, or has little loss, is the plasmon at 10.79 eV.", "The mean ε₂ of the transitions between bands is already over 1 at 0.3 eV, the lowest energy that is looked at, so no onset is given. A clear window, in which it stays under 1 just above the plasmon, is looked for only where the plasmon lies under 5 eV.", "At 633 nm, depending on the polarisation, it reflects 61% across c and 70% along c, a contrast of 9 points.", "The absorption of a small sphere of it in water has no strong, clear peak between 0.5 and 5 eV, but rises to 83 μm² per μm³ by 5 eV. The sphere's plasmon needs ε₁ near −3.5 and a small ε₂."]}, "run_times": {"this_property": ["r²SCAN single point with independent-particle optics (22 atoms, 162 k-points, 81-point k-mesh for the optics, 288 bands, k·p interpolation between the k-points): 2.0 min on 16 vCPUs (Intel Xeon)."]}}